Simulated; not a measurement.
{"title": "A matched pair for the selective deposition of Ru: Ru(EtCp)₂, with tBuCOOH as the inhibitor, on Ru(0001) and on Si₃N₄", "precursor": "Ru(EtCp)₂ [bis(ethylcyclopentadienyl)ruthenium]", "inhibitor": "tBuCOOH [pivalic acid]", "co-reactant": "H₂ [hydrogen]", "series": ["Selective deposition: Ru(EtCp)₂ [bis(ethylcyclopentadienyl)ruthenium], after each inhibitor, on two surfaces. The first is bare Ru(0001), and the second is amorphous Si₃N₄ with 4.3 NH₂ and 4.3 NH per nm²"], "method": "Plane-wave PAW DFT, on periodic slabs. Learned potentials quenched any glass and proposed the poses and paths, and r²SCAN+rVV10 refined the lowest, so it gives the structures, bond lengths and charges. The other functionals' energies are single points on those structures, with hybrids only where the slab has a gap. A lower pose or path may exist, and only a few sorts of first reaction were searched. On a layer those were up to three sorts at what is left of the surface, and one attack on the inhibitor.", "known_errors": "Such calculations failed our test of whether they predict a measured selectivity. A kinetic rule, which we fixed beforehand, turned their energies into a call of growth on one surface, on the other, or with no selectivity. It was right for 22 of 50 published cases (44%), where always saying “no selectivity” is right for 25. Of the 25 selective cases it got 6 and had 3 backwards, and it called 9 of the other 25 selective. Where all the functionals agreed it was right for 19 of 38. On 24 further cases it got 11, as does that same guess. This tests the slabs, the energies and that rule together, and says nothing of any one energy's accuracy. The simpler comparisons of rates that are given here weren't tested themselves, and neither they nor the methods' agreement should be read as a forecast of whether or where a film grows. Each surface is one small, ideal patch, which is taken to stay as it is. A rate is that of the most reactive site that was found, however scarce, so a face with few such sites can seem as reactive as one with many. Steps, grain boundaries, dirt, later reactions, the precursor's decomposition in the gas and the growth of nuclei are left out, so a ratio of first steps' rates isn't a film's selectivity. This method's transition states missed our check against measurements: r²SCAN+rVV10 put 18 of 19, mostly of small molecules on silicon and metals, lower against the gas than experiments do, and was off by 0.38 eV on average (76% of their mean size, or 3.7 decades in a rate at 250 °C), and rev-vdW-DF2 by 0.30 eV (59%). A second check judged r²SCAN+rVV10's mean errors by pass marks that we fixed beforehand. Its measurements are mostly of small molecules, and its desorptions mostly of weakly bound ones, near 200 K. The 55 free-energy barriers to desorption from metals were 22% off, mostly too high, which passes, but is no better than guessing one value for all (rev-vdW-DF2 was 30% off, mostly too low, and misses). Without Au and Ag r²SCAN+rVV10's error is 32%, which would miss. The 31 on bare oxides and graphite were 18% off, which passes (rev-vdW-DF2 was 29% off, and misses). The 20 prefactors of desorption were 1.5 decades off, mostly too high, which only just passes, but is no better than guessing one value for all. The 16 free-energy barriers to a first reaction on metals were 26% off, mostly too low, which misses (rev-vdW-DF2 was 26% off, mostly too low, and misses). The 14 free-energy barriers to a layer's decomposition on metals were 51% off, mostly too high, which misses, and is no better than guessing one value for all (rev-vdW-DF2 was 50% off, and misses). The worst was four times too high, in a perfect layer that left its fragments no free site, and 3 more layers gave no value. The 10 chances that a precursor reacts at a collision were 4.2 decades off, too high in 8, which misses, and is no better than guessing one value for all (rev-vdW-DF2 was 4.0 decades off, too high in 8, and misses). About half of those references are our estimates from the dose that saturates a face, whereas the calculation is for its best site. The 12 chances that H₂ or CH₄ reacts at a collision with a metal were 1.6 decades off, too high in 12, which passes (rev-vdW-DF2 was 1.0 decades off, too high in 10, and passes). The 43 full layers' densities were 27% off, which misses. On metals the outcome was right for 42 of 43 molecules that react on heating, and 18 of 27 that leave whole, which misses. Another 5 of its slowest cases hadn't ended. No rate was checked for a precursor of Mo, Ru or Hf, on a native oxide, or for any precursor on a layer. The Si₃N₄ slab isn't in its lowest form. The values here count from the slab as it was prepared, unless they say otherwise.", "definitions": "Energies are electronic ones, in eV, with no zero-point term. A binding energy, a top and a reaction energy count from the surface and the molecule apart, and are negative where they lie lower. A reaction's top is its highest saddle, or what stands in for one, and its products may lie higher still. Its barrier is that top above the whole molecule's bound state, as it's given. No barrier was searched between that state and the gas or a path's start, so the desorption barrier is taken as the binding's size. A reaction's values are those of the site where its path was followed, and its product may lie lower at another. A table of the fastest reaction's rates takes each method's own fastest at each temperature. But on a layer each reaction's way in from the gas was followed too, and gives the top where it's the harder step. A layer's loss counts from the intact layer, with any co-reactant apart. It's that of one of the better-held molecules, so a weaker one may go sooner, and the last ones later. A method that has no value for it is given r²SCAN+rVV10's in the fates. Those and the uptakes are a freshly dosed layer's, before any co-reactant. A star marks what is bound to the surface, and ·H a molecule or ligand that has taken up a hydrogen.", "rates": {"about": "Rates are by transition-state theory, from each named method's energies on r²SCAN+rVV10's structures, with a value for each temperature. The spread is the range of the methods' logarithms. rev-vdW-DF2 and optB88-vdW are close kin, so their agreement shows little. Gases are ideal, with their translation, rigid rotation, symmetry number and spin. Calculated vibrations are r²SCAN+rVV10's harmonic ones, of the whole molecule and of the surface's light atoms that it engages. A small imaginary one counts as real, and any under 50 cm⁻¹ is raised to that. Estimated vibrations come from a rule of ours, which turns a gas's rigid motions into soft vibrations and is fitted to calculated ones, so their prefactors are only typical ones. On 919 calculated states, most of them outside that fit, it misses the free energy's thermal part by 12% on average (about 13-fold in a rate at 280 °C), and by far more with bulky ligands, so it's shifted to match a like calculated state where there is one. For a bulky precursor that is bonded or reacting on an insulator's layer, that shift instead comes from fits of ours to how tightly its structure is held, made on about 4,000 calculated states. With each face left out in turn, they miss those states' thermal part by 5% on average (about threefold in a rate at 250 °C). They're less sure in the most crowded states, and at a top that is no saddle. On a conductor's layer the same fits are used, and are less sure, since they were made on insulators. They're corrected there by half of their mean miss on the clean face, for that precursor or else for others. Every site is taken to cover 0.2 nm², to match the calculated one, to ignore its neighbours and to trap each molecule that strikes it while it's empty. Desorption follows from that by detailed balance. “At once” marks a constant over kT/h, about 10¹³ s⁻¹, where this theory fails and no spread is given. A reaction's rate is how fast an unreacted site is converted for good, if that were its only reaction. A product can fall back until its by-product leaves, or until a further step uses it up, which is assumed to take a second. Only the time that a site spends unreacted is counted, so a rate can exceed that step's. A layer's group that leaves as a molecule counts as lost only once it's in the gas. An H atom that splits off an arriving molecule on a metal is assumed not to return. The rate includes the wait for a molecule, so it can't exceed the collisions, and methods that all reach that limit may still differ on the barrier. Tunnelling, other conformers and a weakly bound molecule's free gliding are left out, so the spread isn't the whole error. These are single steps on an ideal face, and not rates of growth.", "celsius": [150, 250, 350], "pressures_Pa": {"precursor": 10, "inhibitor": 100, "co-reactant": 100}}, "surfaces": {"Ru(0001)": {"is": "bare Ru(0001)", "work_function_eV": {"r²SCAN+rVV10": 5.15}}, "Si₃N₄": {"is": "amorphous Si₃N₄ with 4.3 NH₂ and 4.3 NH per nm²", "note": "This is one patch of 1.2 nm² of one glass, whose sites differ from each other and from other patches'. Its top has tetrahedra that share an edge, which may be unusually reactive.", "slab's_band_edges_from_the_vacuum_eV": {"r²SCAN+rVV10": {"highest_filled": -4.53, "lowest_empty": -0.76}, "HSE06-D3(BJ)": {"highest_filled": -5.15, "lowest_empty": -0.75}}}}, "precursor_on_the_clean_surfaces": {"Ru(0001)": {"cell": "1.01 nm², 64 atoms before the gas, 3×3 k-points and 510 eV", "doubts": ["Some of these results are doubtful; see the notes after them."], "whole_molecule": {"held_by": "3 bonds between its Ru and the face's Ru and 5 bonds between its C and the face's Ru", "shortest_distances_Å": {"its Ru to the face's Ru": 2.56, "its C to the face's Ru": 2.14}, "its_most_stretched_bond": "Ru–C, by 114%", "bader_charge_of_the_bound_molecule_e": -0.38, "binding_energy_eV": {"r²SCAN+rVV10": -3.15, "rev-vdW-DF2": -2.7, "optB88-vdW": -2.62, "spread": "0.53 eV (17%)"}, "vibrations": "calculated", "desorption": {"log10_prefactor_per_second_at_250_C": 18.1, "log10_rate_constant_per_second": {"r²SCAN+rVV10": [-20.3, -13.0, -8.0], "rev-vdW-DF2": [-15.0, -8.6, -4.3], "optB88-vdW": [-14.0, -7.9, -3.7], "spread": [6.3, 5.1, 4.3]}}}, "fastest_reaction_by_r²SCAN+rVV10_at_250_C": {"equation": "Ru(EtCp)₂ → C₁₄H₁₇Ru* + H*, by C–H scission", "doubts": ["Its top is the highest structure on the lowest way through all that DFT's search calculated, and may be no true saddle.", "Some of these results are doubtful; see the notes after them."], "sort": "scission of one of its C–H bonds", "lengths_at_its_top_Å": {"C–H, parting": 1.44}, "bader_charge_of_the_gas's_atoms_at_its_end_e": -0.59, "reaction_energy_eV": {"r²SCAN+rVV10": -3.94, "rev-vdW-DF2": -3.44, "optB88-vdW": -3.31, "spread": "0.63 eV (16%)"}, "vibrations": "calculated", "log10_prefactor_per_second_at_250_C": 13.0, "notes_on_the_results": {"doubts": ["An approximate top stands in for its transition state, so its rate is rough.", "On its path the molecule comes near its periodic image, so the values include that contact."]}}, "other_reactions": [{"equation": "Ru(EtCp)₂ → Ru(EtCp)* + EtCp*", "no_result": "DFT followed it, but its top, its product or its rate was unsound, so its values are left out. As calculated it wasn't clearly faster than those that are given, though it might be."}], "notes_on_the_results": {"doubts": ["The bound molecule comes within 2.3 Å of its periodic image, so its energy includes that contact.", "The bound molecule has a bond far longer than in the gas (Ru–C, by 114%), so it's only loosely called whole. Its binding, and the barriers that count from it, are those of a molecule that has already opened or partly come apart."]}}, "Si₃N₄": {"cell": "1.16 nm², 105 atoms before the gas, 1×1 k-points and 510 eV", "doubts": ["Some of these results are doubtful; see the notes after them."], "whole_molecule": {"held_by": "no bond or hydrogen bond, going by distances", "shortest_distances_Å": {"its H to the face's Si": 2.65}, "bader_charge_of_the_bound_molecule_e": -0.01, "binding_energy_eV": {"r²SCAN+rVV10": -0.91, "rev-vdW-DF2": -0.8, "optB88-vdW": -1.08, "HSE06-D3(BJ)": -1.05, "ωB97M-V": -1.04, "spread": "0.28 eV (31%)"}, "vibrations": "calculated", "desorption": {"log10_prefactor_per_second_at_250_C": 17.6, "log10_rate_constant_per_second": {"r²SCAN+rVV10": [8.0, 9.8, 11.0], "rev-vdW-DF2": [9.3, 10.9, 12.0], "optB88-vdW": [6.0, 8.2, 9.7], "HSE06-D3(BJ)": [6.3, 8.5, 9.9], "ωB97M-V": [6.5, 8.6, 10.0], "spread": [3.3, 2.7, 2.3]}}}, "fastest_reaction_by_r²SCAN+rVV10_at_250_C": {"equation": "N–H* + Ru(EtCp)₂ → N–Ru(EtCp)* + EtCpH", "doubts": ["Some of these results are doubtful; see the notes after them."], "sort": "exchange of its EtCp with the face's N–H", "lengths_at_its_top_Å": {"N–H, parting": 1.43, "H–C, forming": 1.29, "Ru–N, forming": 2.11}, "reaction_energy_with_the_by_product_in_the_gas_eV": {"r²SCAN+rVV10": 1.74, "rev-vdW-DF2": 1.67, "optB88-vdW": 1.47, "HSE06-D3(BJ)": 1.69, "ωB97M-V": 1.82, "spread": "0.35 eV (20%)"}, "desorption_barrier_of_the_by_product_eV": {"r²SCAN+rVV10": 0.66, "rev-vdW-DF2": 0.56, "optB88-vdW": 0.74, "HSE06-D3(BJ)": 0.54, "ωB97M-V": 0.48, "spread": "0.26 eV (39%)"}, "vibrations": "calculated", "log10_prefactor_per_second_at_250_C": 12.3, "notes_on_the_results": {"doubts": ["A stretch of its way has no located saddle, and a higher one may lie there.", "A path with a saddle 0.18 eV lower was passed over, for its poorer product or its other stages."]}}, "notes_on_the_results": {"doubts": ["The bound molecule comes within 2.7 Å of its periodic image, so its energy includes that contact."]}}}, "inhibitor_on_the_clean_surfaces": {"Ru(0001)": {"cell": "1.01 nm², 64 atoms before the gas, 3×3 k-points and 540 eV", "whole_molecule": {"held_by": "1 bond between its O and the face's Ru", "shortest_distances_Å": {"its O to the face's Ru": 2.13}, "its_most_stretched_bond": "O–H, by 4%", "bader_charge_of_the_bound_molecule_e": -0.05, "binding_energy_eV": {"r²SCAN+rVV10": -1.27, "rev-vdW-DF2": -1.05, "optB88-vdW": -1.12, "spread": "0.22 eV (17%)"}, "vibrations": "calculated", "desorption": {"log10_prefactor_per_second_at_250_C": 17.4, "log10_rate_constant_per_second": {"r²SCAN+rVV10": [3.0, 5.8, 7.6], "rev-vdW-DF2": [5.6, 7.9, 9.4], "optB88-vdW": [4.8, 7.2, 8.8], "spread": [2.6, 2.1, 1.8]}}}, "fastest_reaction_by_r²SCAN+rVV10_at_250_C": {"equation": "tBuCOOH → O₂CtBu* + H*, by O–H scission", "doubts": ["Some of these results are doubtful; see the notes after them."], "sort": "scission of its O–H bond", "lengths_at_its_top_Å": {"O–H, parting": 1.26}, "bader_charge_of_the_gas's_atoms_at_its_end_e": -0.88, "vibrations": "calculated", "log10_prefactor_per_second_at_250_C": 12.9, "notes_on_the_results": {"doubts": ["Its reaction energy is that of a lower form of the product, to which no way was calculated."]}}, "other_reactions": [{"equation": "tBuCOOH → C₅H₉O₂* + H*, by C–H scission"}]}, "Si₃N₄": {"cell": "1.16 nm², 105 atoms before the gas, 1×1 k-points and 540 eV", "whole_molecule": {"held_by": "1 hydrogen bond between its H and the face's N and 2 hydrogen bonds between its O and the face's H", "shortest_distances_Å": {"its H to the face's N": 1.59, "its O to the face's H": 1.98}, "its_most_stretched_bond": "O–H, by 8%", "bader_charge_of_the_bound_molecule_e": -0.09, "binding_energy_eV": {"r²SCAN+rVV10": -1.08, "rev-vdW-DF2": -0.99, "optB88-vdW": -1.14, "HSE06-D3(BJ)": -1.09, "ωB97M-V": -1.02, "spread": "0.15 eV (14%)"}, "vibrations": "calculated", "desorption": {"log10_prefactor_per_second_at_250_C": 17.9, "log10_rate_constant_per_second": {"r²SCAN+rVV10": [5.8, 8.1, 9.7], "rev-vdW-DF2": [6.8, 8.9, 10.4], "optB88-vdW": [5.1, 7.5, 9.2], "HSE06-D3(BJ)": [5.6, 8.0, 9.6], "ωB97M-V": [6.5, 8.7, 10.1], "spread": [1.7, 1.4, 1.2]}}}, "fastest_reaction_by_r²SCAN+rVV10_at_250_C": {"equation": "NH₂* + tBuCOOH → O₂CtBu* + NH₃", "sort": "condensation of its O–H with the face's N–H group", "lengths_at_its_top_Å": {"O–H, parting": 2.84, "H–N, forming": 1.02, "Si–O, forming": 1.76}, "reaction_energy_with_the_by_product_in_the_gas_eV": {"r²SCAN+rVV10": -0.66, "rev-vdW-DF2": -0.59, "optB88-vdW": -0.74, "HSE06-D3(BJ)": -0.66, "ωB97M-V": -0.71, "spread": "0.15 eV (23%)"}, "the_same_with_the_product_settled_to_a_lower_form_which_the_rates_do_not_use_eV": {"r²SCAN+rVV10": -0.81, "rev-vdW-DF2": -0.72, "optB88-vdW": -0.88, "HSE06-D3(BJ)": -0.81, "ωB97M-V": -0.85, "spread": "0.16 eV (20%)"}, "desorption_barrier_of_the_by_product_eV": {"r²SCAN+rVV10": 0.42, "rev-vdW-DF2": 0.35, "optB88-vdW": 0.4, "HSE06-D3(BJ)": 0.42, "ωB97M-V": 0.41, "spread": "0.07 eV (17%)"}, "vibrations": "calculated", "log10_prefactor_per_second_at_250_C": 13.1}, "other_reactions": [{"equation": "tBuCOOH → O₂CtBu* + H*, by O–H scission, opening one of the face's Si–N bonds", "notes_on_the_results": {"doubts": ["At 250 °C its product mostly falls back."]}}]}}, "inhibitor_layers": {"Ru(0001)": {"form": "a layer of C₅H₉O₂ from tBuCOOH, held by O–Ru bonds (tBuCOOH → C₅H₉O₂* + ½ H₂)", "molecules_in_the_cell": 6, "molecules_per_nm2": 3.8, "height_Å": 5.9, "bonds_to_the_face": {"O–Ru": {"for_each_molecule": 2.0, "mean_Å": 2.1}}, "share_of_the_face_hidden_from_above": 0.93, "widest_opening_from_above_Å": 3.1, "widest_opening_with_one_missing_Å": 3.4, "energy_of_adding_the_first_eV": {"r²SCAN+rVV10": -1.71, "rev-vdW-DF2": -1.48, "optB88-vdW": -1.61, "spread": "0.23 eV (13%)"}, "loss_by_heat": {"equation": "C₅H₉O₂* → C₅H₉O* + O*", "doubts": ["An acid's layer on a metal may also decompose by C–H scission, which wasn't searched, and so may go far sooner than this.", "Some of these results are doubtful; see the notes after them."], "reaction_energy_eV": {"r²SCAN+rVV10": 0.44, "rev-vdW-DF2": 0.44, "optB88-vdW": 0.48, "spread": "0.04 eV (9%)"}, "vibrations": "calculated and estimated", "log10_rate_of_crossing_its_top_per_molecule_per_second": {"r²SCAN+rVV10": [2.8, 4.8, 6.1], "rev-vdW-DF2": [3.3, 5.2, 6.5], "optB88-vdW": [2.4, 4.4, 5.9], "spread": [0.9, 0.8, 0.6]}, "notes_on_the_results": {"doubts": ["By r²SCAN+rVV10 at 250 °C its product mostly falls back, so its rate of crossing is an upper limit on its decomposing by this path.", "In C₅H₉O₂* → C₅H₉O* + O* nothing was followed to the gas. Its products lie where the path ended, which may be far above their lowest places. So the molecule may decompose nearly as fast as it crosses that top.", "The layer is crowded, in that its weakest molecule gains 0.6 eV less than a lone one in r²SCAN+rVV10. Any one molecule's loss can relieve that, so a fast loss may only thin the layer."]}}, "loss_by_H₂": {"equation": "C₅H₉O₂* + H₂ → tBuCOOH + H*", "doubts": ["Some of these results are doubtful; see the notes after them."], "note": "In r²SCAN+rVV10 its top is crossed far faster than this, and the rate is set by the escape of what leaves.", "reaction_energy_with_the_by_product_adsorbed_eV": {"r²SCAN+rVV10": -0.28, "rev-vdW-DF2": -0.24, "optB88-vdW": -0.14, "spread": "0.14 eV (50%)"}, "reaction_energy_with_the_by_product_in_the_gas_eV": {"r²SCAN+rVV10": 0.9, "rev-vdW-DF2": 0.61, "optB88-vdW": 0.96, "spread": "0.35 eV (39%)"}, "vibrations": "calculated", "log10_rate_per_molecule_per_second": {"r²SCAN+rVV10": [-1.2, 0.9, 2.3], "rev-vdW-DF2": [1.7, 2.2, 2.4], "optB88-vdW": [-1.8, 0.4, 1.5], "spread": [3.5, 1.8, 0.9]}, "notes_on_the_results": {"doubts": ["This is of H₂'s binding. The bound molecule has a bond far longer than in the gas (H–H, by 20%), so it's only loosely called whole.", "The layer is crowded, in that its weakest molecule gains 0.6 eV less than a lone one in r²SCAN+rVV10. Any one molecule's loss can relieve that, so a fast loss may only thin the layer."]}}}, "Si₃N₄": {"form": "a layer of C₅H₉O₂ from tBuCOOH, held by O–Si bonds, in place of some of the face's NH₂ (tBuCOOH + NH₂* → C₅H₉O₂* + NH₃)", "molecules_in_the_cell": 4, "molecules_per_nm2": 3.4, "height_Å": 4.2, "bonds_to_the_face": {"O–Si": {"for_each_molecule": 1.0, "mean_Å": 1.69}}, "hydrogen_bonds": {"the face's N–H to its O": {"for_each_molecule": 0.5, "mean_Å": 2.23}}, "share_of_the_face_hidden_from_above": 0.94, "widest_opening_from_above_Å": 0.9, "widest_opening_with_one_missing_Å": 4.2, "face's_protons_left_in_the_cell": {"N–H": 7}, "energy_of_adding_the_first_eV": {"r²SCAN+rVV10": -0.86, "rev-vdW-DF2": -0.8, "optB88-vdW": -0.97, "HSE06-D3(BJ)": -0.87, "ωB97M-V": -0.93, "spread": "0.17 eV (20%)"}, "loss_by_heat": {"equation": "C₅H₉O₂* + H* → tBuCOOH", "doubts": ["Some of these results are doubtful; see the notes after them."], "reaction_energy_with_the_by_product_in_the_gas_eV": {"r²SCAN+rVV10": 3.91, "rev-vdW-DF2": 3.59, "optB88-vdW": 3.92, "HSE06-D3(BJ)": 3.92, "ωB97M-V": 4.08, "spread": "0.49 eV (13%)"}, "vibrations": "calculated", "log10_rate_per_molecule_per_second": {"r²SCAN+rVV10": [-26.4, -17.7, -12.0], "rev-vdW-DF2": [-22.6, -14.9, -10.0], "optB88-vdW": [-26.6, -17.9, -12.0], "HSE06-D3(BJ)": [-26.6, -17.9, -12.2], "ωB97M-V": [-28.5, -19.4, -13.2], "spread": [5.9, 4.5, 3.2]}, "notes_on_the_results": {"doubts": ["One of its bonds parts where no saddle was located, so its saddle is that of another stage.", "The layer is crowded, in that its weakest molecule gains 0.5 eV less than a lone one in r²SCAN+rVV10. Any one molecule's loss can relieve that, so a fast loss may only thin the layer."]}}, "loss_by_H₂": {"equation": "C₅H₉O₂* + H₂ → tBuCOOH + H*", "doubts": ["Some of these results are doubtful; see the notes after them."], "reaction_energy_with_the_by_product_in_the_gas_eV": {"r²SCAN+rVV10": 1.18, "rev-vdW-DF2": 1.03, "optB88-vdW": 1.32, "HSE06-D3(BJ)": 1.04, "ωB97M-V": 1.27, "spread": "0.29 eV (25%)"}, "vibrations": "calculated", "log10_rate_per_molecule_per_second": {"r²SCAN+rVV10": [-19.5, -15.2, -12.3], "rev-vdW-DF2": [-19.2, -15.0, -12.1], "optB88-vdW": [-19.9, -15.5, -12.6], "HSE06-D3(BJ)": [-19.8, -15.5, -12.5], "ωB97M-V": [-21.6, -17.0, -13.8], "spread": [2.4, 2.0, 1.7]}, "notes_on_the_results": {"doubts": ["This is of H₂'s binding. No bound state of the whole molecule was found.", "The layer is crowded, in that its weakest molecule gains 0.5 eV less than a lone one in r²SCAN+rVV10. Any one molecule's loss can relieve that, so a fast loss may only thin the layer."]}}}}, "precursor_on_a_full_layer": {"Ru(0001)": {"note": "These take the layer as given, though r²SCAN+rVV10 doesn't show it to stay at 150 or 250 or 350 °C.", "cell": "1.57 nm², with 196 atoms in the slab and its layer, 2×2 k-points and a cutoff of 540 eV", "not_searched": ["The clean face's reaction Ru(EtCp)₂ → Ru(EtCp)* + EtCp* wasn't searched here."], "whole_molecule": {"held_by": "no bond or hydrogen bond, going by distances", "shortest_distances_Å": {"its H to an inhibitor's H": 2.09}, "height_of_its_Ru_above_the_undisturbed_layer's_highest_heavy_atom_Å": 3.1, "bader_charge_of_the_bound_molecule_e": 0.0, "binding_energy_eV": {"r²SCAN+rVV10": -0.67, "rev-vdW-DF2": -0.58, "optB88-vdW": -0.85, "spread": "0.27 eV (40%)"}, "vibrations": "estimated", "desorption": {"log10_prefactor_per_second_at_250_C": 18.2, "log10_rate_constant_per_second": {"r²SCAN+rVV10": [11.5, 12.9, "at once"], "rev-vdW-DF2": [12.6, "at once", "at once"], "optB88-vdW": [9.4, 11.1, 12.2], "spread": [3.2, null, null]}}}, "fastest_reaction_by_r²SCAN+rVV10_at_250_C": {"equation": "Ru(EtCp)₂ → C₁₄H₁₇Ru* + H*, by C–H scission", "doubts": ["Some of these results are doubtful; see the notes after them."], "sort": "scission of one of its C–H bonds", "lengths_at_its_top_Å": {"C–H, parting": 1.64}, "reaction_energy_eV": {"r²SCAN+rVV10": -0.14, "rev-vdW-DF2": 0.3, "optB88-vdW": 0.11, "spread": "0.44 eV (314%)"}, "vibrations": "estimated", "log10_prefactor_per_second_at_250_C": 11.8, "notes_on_the_results": {"doubts": ["By r²SCAN+rVV10 at 250 °C its H could return within a second, so its rate holds only if that H is carried off.", "Its saddle wasn't followed down to the reactants and the products.", "The search moved inhibitors by up to 2.2 Å across the face, and the energies include that. No barrier to those moves was calculated, so the layer may block more than this shows."]}}}, "Si₃N₄": {"cell": "1.16 nm², with 157 atoms in the slab and its layer, 1×1 k-points and a cutoff of 540 eV", "whole_molecule": {"held_by": "no bond or hydrogen bond, going by distances", "shortest_distances_Å": {"its C to an inhibitor's H": 2.6}, "height_of_its_Ru_above_the_undisturbed_layer's_highest_heavy_atom_Å": 3.2, "bader_charge_of_the_bound_molecule_e": 0.0, "binding_energy_eV": {"r²SCAN+rVV10": -0.64, "rev-vdW-DF2": -0.58, "optB88-vdW": -0.85, "HSE06-D3(BJ)": -0.64, "ωB97M-V": -0.73, "spread": "0.27 eV (42%)"}, "vibrations": "estimated", "desorption": {"log10_rate_constant_per_second": {"r²SCAN+rVV10": [12.0, "at once", "at once"], "rev-vdW-DF2": [12.7, "at once", "at once"], "optB88-vdW": [9.5, 11.2, 12.3], "HSE06-D3(BJ)": [12.0, "at once", "at once"], "ωB97M-V": [10.8, 12.3, "at once"], "spread": [3.2, null, null]}}}}}, "precursor_on_a_layer_with_one_molecule_missing": {"Ru(0001)": {"note": "These take the layer as given, though r²SCAN+rVV10 doesn't show it to stay at 150 or 250 or 350 °C.", "cell": "1.57 nm², with 180 atoms in the slab and its layer, 2×2 k-points and a cutoff of 540 eV", "doubts": ["Some of these results are doubtful; see the notes after them."], "not_searched": ["The clean face's reaction Ru(EtCp)₂ → Ru(EtCp)* + EtCp* wasn't searched here.", "The products of an attack at the O that anchors the inhibitor, with a ligand going to the face's Ru didn't keep their bonds as DFT relaxed them."], "whole_molecule": {"held_by": "no bond or hydrogen bond, going by distances", "shortest_distances_Å": {"its H to an inhibitor's H": 2.13}, "height_of_its_Ru_above_the_undisturbed_layer's_highest_heavy_atom_Å": 2.3, "bader_charge_of_the_bound_molecule_e": 0.01, "binding_energy_eV": {"r²SCAN+rVV10": -0.65, "rev-vdW-DF2": -0.51, "optB88-vdW": -0.81, "spread": "0.30 eV (46%)"}, "vibrations": "estimated", "desorption": {"log10_rate_constant_per_second": {"r²SCAN+rVV10": [11.8, "at once", "at once"], "rev-vdW-DF2": ["at once", "at once", "at once"], "optB88-vdW": [9.9, 11.6, 12.6]}}}, "fastest_reaction_by_r²SCAN+rVV10_at_250_C": {"equation": "Ru(EtCp)₂ → C₁₄H₁₇Ru* + H*, by C–H scission", "doubts": ["Its way in between the inhibitors wasn't followed all the way from the gas, and may have a higher point.", "Some of these results are doubtful; see the notes after them."], "sort": "scission of one of its C–H bonds", "lengths_at_its_top_Å": {"C–H, parting": 1.63}, "reaction_energy_eV": {"r²SCAN+rVV10": -0.61, "rev-vdW-DF2": -0.14, "optB88-vdW": -0.29, "spread": "0.47 eV (77%)"}, "vibrations": "estimated", "log10_prefactor_per_second_at_250_C": 12.6, "notes_on_the_results": {"doubts": ["By r²SCAN+rVV10 at 250 °C its H could return within a second, so its rate holds only if that H is carried off.", "Its saddle wasn't followed down to the reactants and the products.", "The search moved inhibitors by up to 2.4 Å across the face, and the energies include that. No barrier to those moves was calculated, so the layer may block more than this shows."]}}, "notes_on_the_results": {"doubts": ["The search moved inhibitors by up to 2.1 Å across the face, and the energies include that. No barrier to those moves was calculated, so the layer may block more than this shows."]}}, "Si₃N₄": {"cell": "1.16 nm², with 144 atoms in the slab and its layer, 1×1 k-points and a cutoff of 540 eV", "whole_molecule": {"held_by": "no bond or hydrogen bond, going by distances", "shortest_distances_Å": {"its H to an inhibitor's O": 2.3}, "height_of_its_Ru_above_the_undisturbed_layer's_highest_heavy_atom_Å": 0.5, "bader_charge_of_the_bound_molecule_e": 0.0, "binding_energy_eV": {"r²SCAN+rVV10": -0.84, "rev-vdW-DF2": -0.74, "optB88-vdW": -1.11, "HSE06-D3(BJ)": -0.85, "ωB97M-V": -1.02, "spread": "0.37 eV (44%)"}, "vibrations": "estimated", "desorption": {"log10_prefactor_per_second_at_250_C": 18.2, "log10_rate_constant_per_second": {"r²SCAN+rVV10": [9.5, 11.2, 12.3], "rev-vdW-DF2": [10.8, 12.2, "at once"], "optB88-vdW": [6.3, 8.6, 10.2], "HSE06-D3(BJ)": [9.4, 11.1, 12.2], "ωB97M-V": [7.4, 9.5, 10.9], "spread": [4.5, 3.6, null]}}}, "fastest_reaction_by_r²SCAN+rVV10_at_250_C": {"equation": "N–H* + Ru(EtCp)₂ → N–Ru(EtCp)* + EtCpH", "doubts": ["Its way in between the inhibitors wasn't followed all the way from the gas, and may have a higher point."], "sort": "exchange of its EtCp with the face's N–H", "lengths_at_its_top_Å": {"N–H, parting": 1.38, "H–C, forming": 1.3, "Ru–N, forming": 2.31}, "reaction_energy_with_the_by_product_in_the_gas_eV": {"r²SCAN+rVV10": 2.34, "rev-vdW-DF2": 2.37, "optB88-vdW": 2.0, "HSE06-D3(BJ)": 2.36, "ωB97M-V": 2.32, "spread": "0.37 eV (16%)"}, "desorption_barrier_of_the_by_product_eV": "The products lie under 0.1 eV higher apart than where the path ended, which may be a strained state.", "vibrations": "estimated", "log10_prefactor_per_second_at_250_C": 11.5}}}, "comparison": {"about": "These are calculated steps on ideal slabs, and no forecast of whether or where a film grows, even where the methods agree. A rule that we built on such steps called 22 of 50 published cases of selective deposition rightly (44%), where always saying “no selectivity” gets 25. What follows comes from the same states as the rates above. The precursor's uptake is how often an empty site gains it for at least a second. Where the bound molecule stays that long, every collision is assumed to count, less any that a calculated saddle before that state turns back. Otherwise it's the collisions times the chance of its likeliest reaction that leaves its central atom there. It has a range where a product can fall back or carry that atom off, or where the whole molecule, if it ignored its neighbours, would fill most sites but leaves within a second, as the further step that uses that state up takes a second or no time. Where r²SCAN+rVV10 has a by-product leave within that second, its calculated exit is the further step, and gives no range. By our own criterion the inhibitor stays where a lone molecule takes the layer's form within 100 s at 100 Pa, and then can't return to the gas within a second. A form that loses an H to a metal, or an acidic one to a bare metallic nitride's N or a metal's adsorbed O (whose hop to the metal is assumed), stays instead unless it's over 0.2 eV uphill in free energy, with that H adsorbed or gone as H₂ at 0.1 Pa, and always where we lack the H's energy. The layer is then taken to be complete, unless heat removes one of its molecules, or takes one over the top of a scission on a metal (other than a β hydrogen's), within a second, which may only thin it, and the precursor then has no rate. Nor has it where a form that wouldn't last crosses such a top, or loses one of two fragments other than H, sooner than it returns to the gas. Otherwise, where no form stays the surface is taken to be clean, though a few molecules may still break there, and where only another form does, whose layer wasn't calculated, the precursor has no rate. A layer is full by our own cut-off on what a further molecule gains, and a missing molecule's site is as it was before the inhibitor came. Further bonds, cross-links and reactions of a molecule's leftover ligands are left out, and only a few sorts of loss were searched. A form that has given off a by-product is assumed not to return, though on a hydroxylated oxide it might, by taking a neighbouring OH's proton.", "the_inhibitor's_fate": {"Ru(0001)": {"note": "These leave out a possible way of decomposing, which wasn't searched.", "r²SCAN+rVV10": ["thins or decomposes", "thins or decomposes", "thins or decomposes"], "rev-vdW-DF2": ["thins or decomposes", "thins or decomposes", "thins or decomposes"], "optB88-vdW": ["thins or decomposes", "thins or decomposes", "thins or decomposes"]}, "Si₃N₄": {"r²SCAN+rVV10": ["stays", "stays", "stays"], "rev-vdW-DF2": ["stays", "stays", "stays"], "optB88-vdW": ["stays", "stays", "stays"], "HSE06-D3(BJ)": ["stays", "stays", "stays"], "ωB97M-V": ["stays", "stays", "stays"]}}, "log10_of_the_precursor's_uptake_on_Ru(0001)_over_that_on_Si₃N₄": {"without the inhibitor": {"r²SCAN+rVV10": [24.2, 20.6, 18.1], "rev-vdW-DF2": [24.3, 20.7, 18.2], "optB88-vdW": [20.4, 17.5, 15.5], "spread": [3.9, 3.2, 2.7]}}, "at_250_C": {"the inhibitor": "By r²SCAN+rVV10, on Ru(0001) the inhibitor thins or decomposes, and on Si₃N₄ it stays. On Ru(0001) heat breaks up a better-held molecule of the layer in very roughly 10^-5 s (C₅H₉O₂* → C₅H₉O* + O*, +0.4 eV), though its fragments may rejoin. What that leaves can differ from the calculated gap. On Ru(0001) H₂ removes a better-held molecule of the layer in about 10^-1 s (C₅H₉O₂* + H₂ → tBuCOOH + H*, +0.9 eV), which may only thin it, as it's crowded. What that leaves can differ from the calculated gap.", "without the inhibitor": "By r²SCAN+rVV10, on Ru(0001) the precursor binds by 3.2 eV and stays, and is assumed to be taken up at every collision, which is an upper limit, as any barrier on its way in is left out. On Ru(0001) its bound state already has a bond far longer than in the gas, and so is partly reacted. On Si₃N₄ the precursor is taken up by reacting (N–H* + Ru(EtCp)₂ → N–Ru(EtCp)* + EtCpH), at under 10^-10 s⁻¹. On Si₃N₄ part of that reaction's way has no calculated top, so the rate may be too high. On Si₃N₄ that reaction may have an easier way than the one that is given, so the rate may be too low. Its calculated uptake is at least tenfold faster on Ru(0001) by all 3 methods."}}, "run_times": {"about": "Measured hours of all the calculations that this pair draws on, most of which other records share. A card is a GPU.", "programs": ["dft", "dft", "PET-MAD-S 1.6.0", "dft-python", "simple-dftd3 1.7"], "r²SCAN+rVV10": {"core_hours": 3103.35, "card_hours": 0.31}, "rev-vdW-DF2": {"core_hours": 219.37}, "optB88-vdW": {"core_hours": 274.58}, "HSE06-D3(BJ)": {"core_hours": 10.63, "card_hours": 0.18}, "ωB97M-V": {"core_hours": 28.13, "card_hours": 0.36}, "searches, and other runs": {"core_hours": 924.75, "card_hours": 0.31}}}